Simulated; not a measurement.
{"material": "amorphous As₁₉Ge₁₁Se₇₀", "family": "infrared chalcogenide glasses", "design": {"base": "Se", "second": "As", "second_percent": 19, "third": "Ge", "third_percent": 11, "fourth": null, "fourth_percent": 0}, "nominal_atomic_percent": {"As": 19.0, "Ge": 11.0, "Se": 70.0}, "method": "One cell of this glass, which learned potentials quenched from the melt and DFT then relaxed. One cell's values scatter about the glass's. The melts were cooled under a load, which was chosen to bring six trial glasses near their measured densities. So fast a quench leaves more disorder than a real glass has, and the composition may really crystallise or unmix. VASP then calculated the cells in r²SCAN+rVV10 at one k-point, without spin. A cell counts as relaxed if no force is over 0.15 eV/Å. A learned potential proposes how the ions follow a strain or a field, and directions in which it slides are pinned. That can leave one cell's modulus a fifth too high. The moduli are Voigt's averages, an upper bound. Neighbours are counted within 0.4 Å of the sum of their covalent radii but not across four-membered rings, and their means are over the atoms. The mean bond length averages each kind of bond's median. The formation energy is from the elements' crystals and molecules, whose runs had their own cutoff and k-meshes, with no correction. The electrons' responses are plain r²SCAN's. The spectrum is of independent electrons on a finer mesh, with the empty bands raised by HSE06's shift. Tauc's line is fitted where α is 100,000 to 400,000 per cm. The index is at 1550 nm, from that spectrum alone. The index leaves out the defects' absorption, below the Tauc gap or under 0.25 eV in r²SCAN. A nearly gapless cell's index can be a fifth from the others'.", "check_against_measurements": {"summary": "Against measurements on chalcogenide films and glasses, this method's mean error, and its root-mean-square error in a change, were: density 3% low and 4% (32 cases, and 1 with no value); Young's modulus 14% low and 20% (32 cases); index 7% high and 11% (18 cases); dielectric constant κ 4% high and 24% (8 cases, and 2 with no value); Tauc gap 22% low and 29% (27 cases). Over amorphous materials of all sorts, they were 1% high and 2% for 50 bond lengths, and 1% high and 13% for 53 coordination numbers. Between like materials the Tauc gap did no better than predicting no change. There were too few cases to judge dielectric constant κ. No formation energy or thermal conductivity was compared.", "properties": {"density": {"bar": "met", "least_change_taken_as_resolved": "10%"}, "Young's modulus": {"bar": "missed, with an error in a change of 20%, against a bar of 13% and 44% for predicting no change", "least_change_taken_as_resolved": "22%"}, "refractive index": {"bar": "missed, with an error in a change of 11%, against a bar of 3.5% and 22% for predicting no change", "least_change_taken_as_resolved": "13%"}, "mean bond length": {"bar": "missed, with an error in a change of 2.7% among films, against a bar of 2% and 22% for predicting no change", "least_change_taken_as_resolved": "4%"}, "mean coordination number": {"bar": "missed, with an error in a change of 13% (15% among films), against a bar of 10% and 69% for predicting no change", "least_change_taken_as_resolved": "17%"}}, "failed": {"Tauc gap, between like materials": "an error in a change of 29%, against a bar of 9% and 24% for predicting no change"}}, "atoms_in_the_cell": {"As": 18, "Ge": 11, "Se": 68}, "density_g_per_cm3": 4.305, "youngs_modulus_gpa": 13.051, "mean_coordination": 2.412, "mean_bond_length_angstrom": 2.397, "formation_energy_ev_per_atom": -0.082, "static_dielectric_constant": 8.684, "refractive_index": 2.619, "tauc_gap_ev": 1.571, "bulk_modulus_gpa": 11.284, "shear_modulus_gpa": 4.992, "electronic_dielectric_constant": 6.657, "hse06_gap_between_levels_at_gamma_ev": 1.935, "failures": [], "structure_from_the_learned_potential": {"cubic_cell_side_angstrom": 14.151, "positions_angstrom": {"As": [[9.324, 3.38, 1.329], [9.793, 0.324, 10.732], [8.326, 6.963, 12.811], [12.08, 1.59, 13.687], [3.019, 10.875, 11.595], [5.597, 4.219, 11.093], [8.343, 5.059, 5.808], [13.626, 1.655, 2.558], [3.413, 12.506, 4.709], [7.316, 13.574, 13.173], [4.061, 13.085, 9.634], [8.386, 10.955, 2.692], [12.701, 10.693, 5.257], [13.924, 0.367, 9.141], [14.005, 11.624, 12.656], [7.798, 8.804, 7.415], [8.093, 6.384, 9.546], [1.488, 8.05, 3.558]], "Ge": [[12.099, 13.773, 4.759], [11.83, 11.769, 9.716], [0.042, 5.966, 6.772], [2.524, 4.094, 4.756], [5.779, 12.311, 6.813], [10.416, 2.428, 6.509], [2.898, 4.949, 13.3], [4.077, 3.099, 2.29], [12.619, 8.153, 8.9], [7.512, 7.852, 3.852], [1.492, 8.212, 12.907]], "Se": [[8.568, 1.174, 5.699], [3.493, 9.417, 13.416], [13.277, 7.624, 3.243], [5.7, 0.025, 8.299], [12.206, 9.717, 3.084], [9.923, 2.601, 13.285], [11.469, 0.596, 2.713], [9.867, 11.379, 0.855], [6.549, 11.39, 13.697], [0.18, 4.738, 4.707], [7.034, 3.546, 0.543], [3.208, 12.911, 12.981], [0.716, 0.28, 0.909], [13.984, 12.134, 8.778], [1.459, 6.414, 0.322], [6.388, 11.99, 1.805], [13.776, 12.34, 0.81], [3.876, 5.286, 3.214], [7.714, 11.214, 7.596], [10.526, 7.919, 12.695], [9.407, 13.605, 0.37], [4.542, 0.161, 11.65], [11.699, 12.062, 12.064], [1.534, 9.005, 5.761], [11.542, 6.138, 13.875], [12.187, 6.114, 10.039], [10.098, 3.295, 8.737], [12.895, 2.339, 11.574], [1.235, 2.586, 7.089], [1.716, 4.436, 11.324], [5.074, 10.963, 10.367], [14.121, 12.585, 4.623], [12.46, 7.548, 6.593], [5.939, 5.382, 9.014], [3.098, 2.819, 0.14], [8.103, 12.819, 11.048], [10.643, 12.023, 5.357], [9.992, 5.771, 1.444], [5.751, 13.183, 4.594], [9.165, 8.458, 5.472], [13.582, 4.641, 8.698], [0.474, 9.285, 9.629], [4.859, 6.027, 12.521], [8.664, 4.989, 11.45], [1.87, 0.465, 7.931], [3.553, 10.993, 2.769], [12.955, 3.331, 0.995], [13.595, 9.332, 13.391], [8.143, 8.748, 1.778], [0.507, 0.744, 11.415], [3.158, 3.947, 7.069], [5.46, 8.829, 4.559], [2.177, 7.074, 6.936], [2.742, 1.9, 3.84], [10.831, 9.689, 9.067], [10.469, 13.413, 8.691], [7.436, 8.243, 10.952], [10.506, 4.3, 5.084], [1.344, 10.219, 2.56], [3.727, 11.168, 6.751], [7.471, 5.498, 3.61], [6.198, 2.073, 2.212], [12.515, 1.359, 6.31], [5.703, 7.896, 6.705], [1.593, 7.474, 10.595], [7.129, 2.958, 6.23], [3.456, 3.235, 10.344], [8.39, 1.91, 9.533]]}}, "structure_relaxed_by_dft": {"cubic_cell_side_angstrom": 14.26, "positions_angstrom": {"As": [[9.317, 3.449, 1.308], [9.975, 0.296, 10.817], [8.461, 6.949, 12.749], [12.126, 1.7, 13.619], [2.94, 10.985, 11.481], [5.484, 4.142, 11.221], [8.357, 5.113, 5.769], [13.852, 1.827, 2.436], [3.55, 12.424, 4.56], [7.427, 13.791, 13.217], [4.243, 13.168, 9.48], [8.331, 11.048, 2.553], [12.631, 10.845, 5.221], [14.128, 0.301, 9.263], [14.158, 11.717, 13.057], [8.043, 8.793, 7.338], [7.924, 6.293, 9.516], [1.461, 8.119, 3.702]], "Ge": [[12.169, 14.004, 4.675], [12.118, 11.805, 9.978], [0.014, 6.046, 6.947], [2.473, 4.149, 5.003], [5.966, 12.27, 6.707], [10.467, 2.479, 6.537], [2.884, 5.011, 13.609], [4.129, 3.206, 2.575], [12.712, 8.172, 9.102], [7.58, 7.905, 3.733], [1.541, 8.321, 13.083]], "Se": [[8.609, 1.258, 5.67], [3.463, 9.691, 13.436], [13.342, 7.7, 3.329], [5.976, 14.148, 8.18], [12.33, 9.809, 3.036], [9.894, 2.65, 13.383], [11.673, 0.843, 2.634], [9.819, 11.439, 0.696], [6.454, 11.658, 13.682], [0.128, 4.769, 4.898], [6.999, 3.507, 0.536], [2.852, 13.344, 12.422], [0.882, 0.109, 1.191], [0.109, 12.144, 9.268], [1.628, 6.638, 0.52], [6.343, 12.166, 1.706], [13.755, 12.481, 1.071], [3.912, 5.373, 3.55], [7.825, 11.178, 7.675], [10.709, 7.8, 12.551], [9.459, 13.711, 0.369], [4.765, 0.066, 11.512], [11.916, 12.197, 12.317], [1.474, 9.083, 5.892], [11.673, 6.044, 13.862], [12.256, 6.143, 10.248], [10.142, 3.357, 8.749], [12.752, 2.475, 11.446], [1.189, 2.501, 7.248], [1.649, 4.511, 11.649], [5.044, 11.002, 10.342], [14.14, 12.721, 4.66], [12.54, 7.626, 6.78], [5.689, 5.418, 9.172], [2.994, 2.936, 0.492], [8.214, 12.96, 11.098], [10.632, 12.275, 5.118], [10.142, 5.798, 1.359], [5.871, 13.218, 4.528], [9.274, 8.57, 5.295], [13.725, 4.731, 8.888], [0.514, 9.21, 9.723], [4.915, 5.904, 12.776], [8.644, 4.939, 11.397], [1.993, 0.441, 8.102], [3.653, 10.879, 2.669], [13.242, 3.369, 0.692], [13.723, 9.384, 13.568], [8.03, 8.844, 1.624], [0.424, 1.057, 11.484], [3.017, 4.006, 7.336], [5.562, 8.84, 4.58], [2.169, 7.143, 7.037], [2.824, 1.955, 4.13], [10.998, 9.804, 9.295], [10.806, 13.435, 8.859], [7.528, 8.245, 10.931], [10.538, 4.375, 5.128], [1.36, 10.277, 2.663], [3.904, 11.148, 6.653], [7.588, 5.551, 3.5], [6.252, 2.163, 2.351], [12.539, 1.353, 6.364], [5.899, 7.904, 6.703], [1.533, 7.39, 10.851], [7.16, 3.005, 6.247], [3.299, 3.07, 10.833], [8.574, 1.803, 9.528]]}}, "run_times": ["melt and quench on a learned NEP in LAMMPS, and an anneal on PET-MAD-S 1.6, 6 runs (97 to 103 atoms): 721 to 846 s each on 4 vCPUs (Intel Xeon).", "r²SCAN+rVV10 relaxation in VASP, 6 runs (97 to 103 atoms): 329 to 1,596 s each on 16 vCPUs (AMD EPYC, Intel Xeon).", "r²SCAN response to a field in VASP, 4 runs (97 to 103 atoms): 1,169 to 3,361 s each on 16 vCPUs (AMD EPYC, Intel Xeon).", "r²SCAN+rVV10 force constants in VASP, 4 runs (97 to 103 atoms): 451 to 747 s each on 16 vCPUs (AMD EPYC, Intel Xeon).", "r²SCAN+rVV10 elastic constants in VASP, 6 runs (97 to 103 atoms): 667 to 1,955 s each on 16 vCPUs (AMD EPYC, Intel Xeon).", "HSE06 levels in VASP, 4 runs (97 to 103 atoms): 181 to 283 s each on 16 vCPUs (AMD EPYC, Intel Xeon).", "r²SCAN optical spectrum in VASP, 4 runs (97 to 103 atoms): 365 to 752 s each on 16 vCPUs (AMD EPYC, Intel Xeon)."]}